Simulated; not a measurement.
{"formula": "FeBO3", "space_group": "R-3c", "property": "the optical frequencies, with the atoms that move in each", "method": {"name": "lattice dynamics at Γ, starting from the crystal as relaxed in PBE", "program": "our DFT code", "run_in": "PBE", "as_run": ["Our DFT code calculated the vibrations at Γ by perturbation theory in PBE, for the relaxed crystal, in its magnetic order."], "in_general": "The harmonic frequencies at the zone centre of the primitive cell are calculated in the ground state's own method and magnetic order, for a metal or an insulator. They leave out the longitudinal shift, anharmonicity and the rest of the zone, so they can't show that a crystal is stable. Against 15 or more crystals' measurements, r²SCAN's and HSE06's highest frequency was typically 2 or 3% off, more if soft. Our DFT code gives the force constants, or VASP the forces on displaced atoms, from which our own scripts take them. The scripts impose the crystal's symmetry and the acoustic sum rule, and find the modes."}, "notes": ["Our DFT code calculated the vibrations at Γ by perturbation theory in PBE, for the relaxed crystal, in its magnetic order."], "structure": {"cell": {"a": 4.658, "c": 14.647}, "sites": [["Fe", "6b", 0, 0, 0], ["B", "6a", 0, 0, 0.25], ["O", "18e", 0.2976, 0, 0.25]], "relaxed_in": "PBE", "starting_structure": "a measured one from the Crystallography Open Database"}, "values": {"lowest_optical_vibration_at_Γ_in_cm⁻¹": 190, "highest_vibration_at_Γ_without_the_longitudinal_shift_in_cm⁻¹": 1163}, "notes_on_the_results": {"notes": ["Optical vibrations at Γ in cm⁻¹, each with the element that has the largest share of its kinetic energy: 190 (49% Fe), 191 (×2, 82% Fe), 238 (×2, 51% O), 241 (×2, 86% O), 292 (×2, 77% O), 292 (100% Fe), 340 (×2, 99% O), 341 (78% O), 357 (93% O), 424 (84% O), 587 (×2, 90% O), 601 (×2, 90% O), 647 (79% B), 681 (62% B), 892 (100% O), 897 (100% O), 1148 (×2, 75% B), 1163 (×2, 75% B). In a polar crystal these are the transverse frequencies.", "Each element's frequency in cm⁻¹, if one of its atoms moved in every primitive cell, all in step, with the other atoms held, as a root mean square over sites and directions: Fe 213, B 899 and O 546. The root mean square of all the frequencies at Γ, with the three acoustic ones as zero, is 591 cm⁻¹."]}, "run_times": {"this_calculation": ["Our DFT code, PBE DFPT Γ-point phonons with their ground state (10 atoms, 245 k-points, spin-polarised): 75 s on 16 vCPUs (AMD EPYC)."]}}